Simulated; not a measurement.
{"formula": "K2SrP2O6", "space_group": "C2/m", "property": "orbital make-up of the electronic states", "method": {"name": "r²SCAN, with Löwdin's projections of the states", "program": "our DFT code", "known_error": "In our tests on 61 crystals, our DFT code and VASP agreed within 0.05 eV on a centre and 1 point on a share nine times in ten, but another choice of orbitals often changes a share by 10 to 60% of itself, and typically moves a centre by 0.1 eV, or by 0.3 for an early metal's d and 0.7 for a metal's p."}, "notes": ["Our DFT code projects the states on free atoms' orbitals, made orthogonal by Löwdin's method, and our own script averages over energy, so counts and shares are approximate.", "A shell's centre is the mean energy of the middle 80% of its filled states, over all its element's atoms, and its marks are the means around their 10% and 90% points. Its count includes its share of the bonds, so a formally empty shell has one too.", "What a shell has below the lowest energy that is counted, as in the 2s bands of N, O and F, is left out, so its count can be short.", "Energies are from the valence-band top, and states are counted down to −12 eV, or −17 for K 3p. A shell may have gaps between its marks, so its centre is a mean and needn't be a level. Weight in a distant band can pull a mark far out, and the centre too.", "The shares of the highest filled and the lowest empty state are means over any states that are degenerate with them. Those within 0.3 eV can differ, since a flatter band nearby can outweigh that state.", "The empty d shell of Sr is projected on for the shares, and not for the counts.", "The d shell of Sr is wide enough to take in part of the neighbours' states, so its weight in the filled states can be too high.", "The remaining notes are on the crystal's structure and ground state.", "The gap in r²SCAN is typically 20 to 30% too narrow, by our tests."], "caution": "Some of these results are doubtful; see the notes after them.", "values": {"filled_shells": {"K 3p": {"electrons_per_atom": 6.0, "centre_eV": -12.07, "lower_mark_eV": -12.2, "upper_mark_eV": -12.0}, "P 3p": {"electrons_per_atom": 1.5, "centre_eV": -5.05, "lower_mark_eV": -8.7, "upper_mark_eV": -1.9}, "O 2p": {"electrons_per_atom": 5.1, "centre_eV": -2.72, "lower_mark_eV": -5.5, "upper_mark_eV": -0.8}}, "shares_within_0.3_eV_of_the_valence_band_top_percent": {"O 2p": 69, "P 3p": 11, "Sr 4d": 3, "the rest": 18}, "shares_within_0.3_eV_of_the_conduction_band_bottom_percent": {"P 3p": 8, "O 2p": 6, "Sr 4d": 4, "the rest": 82}, "shares_of_the_highest_filled_state_percent": {"O 2p": 71, "P 3p": 12, "the rest": 17}, "shares_of_the_lowest_empty_state_percent": {"P 3p": 9, "O 2p": 6, "Sr 4d": 3, "the rest": 83}}, "structure": {"cell": {"a": 10.23, "b": 5.882, "c": 6.93, "beta": 123.21}, "sites": [["K", "4i", 0.2109, 0, 0.6921], ["Sr", "2a", 0, 0, 0], ["P", "4i", 0.464, 0, 0.3198], ["O", "4i", 0.2853, 0, 0.1703], ["O", "8j", 0.0337, 0.2836, 0.2871]], "relaxed_in": "r²SCAN", "starting_structure": "a calculated one from the Alexandria database"}, "ground_state": {"method": "r²SCAN", "program": "our DFT code", "energy_above_hull_meV_per_atom": 21, "magnetic_order": "none"}, "notes_on_the_results": {"notes": ["The highest energy at which K 3p holds most of the states is −12.00 eV, and the next band begins 2.90 eV above that.", "The rest of the states lies in shells that aren't named, such as most elements' outer s, or in no orbital, as between the atoms. At the conduction-band bottom it is so large that the named shells are a poor description. Most metals' empty p shells aren't projected on, so their neighbours' counts and shares take in part of that weight."]}, "run_times": {"this_property": ["Our DFT code, r²SCAN single point with density of states, 2 runs (11 atoms, 5×5×5 k-mesh, 12×12×12 k-mesh for the density of states): 15 to 27 s each on 16 vCPUs (AMD EPYC).", "Of these, the runs added for the analysis of the shells (methods run: r²SCAN) used 7.2 vCPU-minutes.", "Of these, the runs added for the analysis of the band edges (methods run: r²SCAN) used 4.0 vCPU-minutes.", "A calculation may also rest on runs that weren't added for it."]}}